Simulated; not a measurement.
{"formula": "BaSc2Si3O10", "space_group": "P2_1/m", "property": "point defect", "of": {"defect": "interstitial H"}, "method": {"name": "HSE06 supercell at one k-point, with the atoms held where r²SCAN left them after a search in PBEsol, and corrected for its size", "program": "VASP 6.6.1, with our DFT code for the band gap and the permittivities, and pydefect 0.10.1 for the correction", "known_error": "Hydrogen's levels were 0.09 eV from measured ones on average in eight semiconductors, though in wide gaps it came out deep where a shallow state is also seen."}, "notes": ["Charges from +1 to −1 were calculated, in a supercell of 96 atoms whose images lie 9.6 Å apart. There, at one mean-value k-point, away from Γ, VASP relaxed eleven defect structures with PBEsol, and then, with r²SCAN, the best at each charge that the defect held. A relaxation stops, often at its first step in the second functional, once it is predicted to gain under 4 meV more in the first or 8 meV in the second, and that gain is counted. One that runs out of steps may have up to 50 meV left. The size correction (after Kumagai and Oba) uses a static permittivity of 9.6 to 10.5 by axis.", "Only its likeliest places were calculated, so a lower one may have been missed. Only the nearest neighbours are listed, so longer bonds may be left out.", "The remaining notes are on the crystal's structure and ground state.", "The gap in r²SCAN is typically 20 to 30% too narrow, by our tests."], "caution": "Some of these results are doubtful; see the notes after them.", "structure": {"cell": {"a": 5.281, "b": 11.948, "c": 6.602, "beta": 107.19}, "sites": [["Ba", "2e", 0.2396, 0.25, 0.4758], ["Sc", "4f", 0.1518, 0.6018, 0.1777], ["Si", "2e", 0.427, 0.25, 0.0121], ["Si", "4f", 0.3028, 0.5537, 0.7104], ["O", "2e", 0.1238, 0.25, 0.8614], ["O", "2e", 0.6539, 0.25, 0.8928], ["O", "4f", 0.102, 0.5424, 0.8577], ["O", "4f", 0.1482, 0.6116, 0.4865], ["O", "4f", 0.4566, 0.0608, 0.6989], ["O", "4f", 0.4587, 0.1424, 0.1686]], "relaxed_in": "r²SCAN", "starting_structure": "a measured one from the Crystallography Open Database"}, "values": {"host_band_gap_eV": 6.84, "stable_charges": [1, -1], "transition_levels": [{"charges": "+1/-1", "above_valence_band_eV": 4.35, "below_conduction_band_eV": 2.49}]}, "ground_state": {"method": "r²SCAN", "program": "our DFT code", "energy_above_hull_meV_per_atom": 0, "magnetic_order": "none"}, "notes_on_the_results": {"notes": ["VASP then ran HSE06 on three of the defect's structures and on the perfect cell, with the atoms held. Those are the states that were stable in r²SCAN or might become so, and the hybrid hasn't tested any other charge. The valence-band top is the perfect cell's highest level, moved by r²SCAN's step from its k-point to the true top, and the gap of 6.8 eV is HSE06's by our DFT code.", "As the Fermi level rises through the gap, the defect's charge goes from +1 to −1. (+1/−1) lies 4.35 eV above the valence-band top and 2.49 eV below the conduction-band bottom. It takes more than one electron at once (negative U), and there the charge 0 lies 1.14 eV higher.", "Counting from the valence-band top, the study from r²SCAN's energies, in the same gap, has (+1/−1) at 4.25 eV.", "At a charge of +1, it has 1 O at 1.00 Å. At a charge of −1, it has 1 Si at 1.63 Å.", "HSE06 often makes so wide a gap too narrow, by a few tenths of an eV or, in the widest, by over 2 eV, so levels may lie further from one edge or both than is given, and one just inside the true gap may be missed."]}, "run_times": {"this_property": ["Our DFT code, r²SCAN single point (32 atoms, 24 k-points): 22 s on 4 vCPUs (AMD EPYC).", "Our DFT code, HSE06 single point with band energies (32 atoms, 12 k-points, bands at 3 k-points): 1.8 min on 16 vCPUs (AMD EPYC).", "Our DFT code, r²SCAN single point with band energies (32 atoms, 48 k-points, bands at 4 k-points): 25 s on 16 vCPUs (AMD EPYC).", "Our DFT code, r²SCAN DFPT Γ-point phonons, permittivity and Born charges with their ground state (32 atoms, 24 k-points, further k-points of its own for the field's response): 81 s on 16 vCPUs (AMD EPYC).", "pydefect, finite-size charge corrections, 13 runs: 2 to 3 s each on 4 vCPUs, summing to 28 s.", "Its runs, timed or not, include those on the perfect crystal, and the semilocal search for the defect's structures."]}}